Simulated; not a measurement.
{"formula": "KFe2Br8", "space_group": "C2/m", "property": "relaxed structure and formation energy", "method": {"name": "r²SCAN+U+rVV10 (U = 2.5 eV on Fe)", "program": "dft", "known_error": "On oxides and halides with a U in our tests, it missed measured formation enthalpies by 0.03 eV per atom and volumes by 2% on average. Its competing phases and elements may have used any of our builds. Put on one zero, their energies agreed within 0.13 meV per atom in nine of ten, but about one magnetic run in fifty ended in another state."}, "notes": ["A learned potential took the relaxation's first steps, and DFT finished it. No distortion of lower symmetry was looked for, except any that an order of spins or orbitals brings, so the crystal may be unstable against one.", "The hull is built from a list of measured and predicted phases of these elements, in the same method. Most of those were relaxed by a learned potential and then loosely by DFT, which in a few left the potential's cell as it was.", "The energies of the metals with a U, and of O₂, F₂ and Cl₂, each have a shift that is fitted to measured formation enthalpies.", "A label such as Br1 counts that element's sites, in the structure's order.", "The formation energy is relative to bcc K, Fe's fitted energy and solid Br₂.", "Our list of phases has no other structure of this formula, so none was compared.", "Its gap is called direct or indirect in the zone of the magnetic cell, which is twice as large as the crystal's primitive cell and folds its bands.", "In our tests on five chlorides and bromides, the gap in r²SCAN with a U was up to 1.5 eV too narrow.", "r²SCAN+U+rVV10 can choose the wrong magnetic order, or give one to a crystal that really has none."], "caution": "Some of these results are doubtful; see the notes after them.", "structure": {"cell": {"a": 11.984, "b": 10.925, "c": 6.243, "beta": 100.68}, "sites": [["K", "2a", 0, 0, 0], ["Fe", "4i", 0.2403, 0, 0.6358], ["Br", "4i", 0.2581, 0, 0.2707], ["Br", "4i", 0.4394, 0, 0.782], ["Br", "8j", 0.1467, 0.1751, 0.7223]], "relaxed_in": "r²SCAN+U+rVV10 (U = 2.5 eV on Fe)", "before_relaxation": {"source": "a calculated one from the Alexandria database", "space_group": "C2/m", "cell": {"a": 12.298, "b": 11.586, "c": 6.962, "beta": 102.15}, "sites": [["K", "2a", 0, 0, 0], ["Fe", "4i", 0.2329, 0, 0.6574], ["Br", "4i", 0.2484, 0, 0.3314], ["Br", "4i", 0.4205, 0, 0.8144], ["Br", "8j", 0.1444, 0.1646, 0.7433]]}}, "values": {"formation_energy_eV_per_atom": -0.739, "energy_above_hull_meV_per_atom": 115, "band_gap_eV": 0.74, "gap_is_direct": true, "least_direct_gap_eV": 0.74, "density_g_per_cm3": 3.27, "volume_Å3_per_atom": 36.51, "magnetic_order": "antiferromagnetic", "kind_of_order_is_decided_in_this_method": true, "net_moment_μB_per_formula_unit": 0.0, "dimensions_of_bonding": 2, "is_polar": false, "nearest_neighbours_Å": {"Fe–Br": 2.33, "K–Br": 3.24}, "neighbours": {"K": "6 Br (2 at 3.24 and 4 at 3.30 Å)", "Fe": "4 Br (3 at 2.33 and 1 at 2.39 Å) [FeBr₄ tetrahedron, angles 96 to 114°]", "Br1": "1 Fe at 2.33 Å and 1 K at 3.24 Å", "Br2": "1 Fe at 2.39 Å and 1 Br at 2.84 Å (Fe–Br–Br 132°)", "Br3": "1 Fe at 2.33 Å and 1 K at 3.30 Å"}, "shortest_distances_of_other_pairs_Å": {"K–Fe": 3.99}, "lowest_mixture_of_other_formulas": [{"formula": "FeBr3", "space_group": "R-3", "share_of_atoms": 0.545, "formation_energy_eV_per_atom": -0.658, "structure_is_from": "the Materials Project"}, {"formula": "KFeBr4", "space_group": "Pnna", "share_of_atoms": 0.273, "formation_energy_eV_per_atom": -1.126, "structure_is_by_analogy": true}, {"formula": "KBr3", "space_group": "Pnma", "share_of_atoms": 0.182, "formation_energy_eV_per_atom": -1.036, "structure_is_by_analogy": true}], "energy_above_that_mixture_meV_per_atom": 115}, "notes_on_the_results": {"notes": ["The crystal's relaxation moved far from the starting structure.", "The strongest bonds, judged by their lengths, form layers, and the shortest contact between those is Br–Br at 3.73 Å.", "Occupations of the d shells' natural orbitals, out of 1 for each spin, with U = 2.5 eV on Fe: Fe, majority 1.00 × 4, 0.98 and minority 0.30, 0.29, 0.23, 0.14, 0.12."]}, "run_times": {"relaxation_and_ground_state": ["The learned potential PET-OMat, first guess at the structure, which DFT may not use (11 atoms): 8 s on 4 vCPUs (AMD EPYC).", "r²SCAN+U+rVV10 single point, 9 runs (11 atoms): from 14 s (30 k-points, light settings) to 40 s (32 k-points, spin-polarised, light settings) on 4 vCPUs, summing to 3.3 min.", "r²SCAN+U+rVV10 single point, 17 runs (spin-polarised): from 5 s (22 atoms, 15 k-points, light settings) to 18 s (22 atoms, 24 k-points, light settings) on 16 vCPUs, summing to 3.1 min.", "r²SCAN+U+rVV10 search for the lowest filling of the orbitals (11 atoms, 9 k-points, spin-polarised, light settings): 74 s on 4 vCPUs (AMD EPYC).", "r²SCAN+U+rVV10 relaxation, 5 runs (spin-polarised): from 12 s (11 atoms, 48 k-points, 2 steps) to 37 s (22 atoms, 48 k-points, 7 steps) on 16 vCPUs (AMD EPYC), summing to 1.8 min.", "r²SCAN+U+rVV10 single point with band energies, 2 runs (22 atoms, 48 k-points, spin-polarised): 42 s (bands at 31 k-points) and 51 s (bands at 78 k-points) on 16 vCPUs.", "Together these used 2.1 vCPU-hours."]}}